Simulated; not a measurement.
{"subject": "A step of wet etching: the Si–Si bond of Si(SiH₃)F₂–SiH₃, attacked in water by H₂O₂, as an oxidant, with no further water molecules", "context": "The cluster is a free molecule that stands for one site of silicon, with no lattice to hold it. The etchant is met in peroxide baths. Clusters and etchants are crossed systematically, so this needn't be a workable etch, and one step's rate isn't a film's etch rate.", "cluster_smiles": "F[Si:1](F)([SiH3])[SiH3:2]", "etchant_smiles": "[OH:3][OH:4]", "numbered_atoms": "1 is the centre, 2 leaves it, and 3 or an atom like it attacks, and parts from 4. Protons on N, O, S and halogens are free to move, so the names are of the starting forms.", "total_charge": 0, "method": {"search": "A learned potential (OrbMol-v2), with a correction for the solvent that we fitted to DFT, searched at random for the complexes, intermediates and saddles, with protons passing directly or by way of the other molecules. It kept only paths on which the named etchant breaks the named bond, though a water may bind the centre too, and which leave the cluster's other bonds whole. So an attack by another of the molecules, on another bond or on a capping group may be faster. Most of that search ran on a quicker network that we taught to copy the potential, which then refined the lowest. A further search sought only a 1,2-shift, in which the oxidant's O binds one end of the bond, and the other end moves on to it as the oxidant splits. All structures are closed shells, so no path by way of radicals, or of the solid's own electrons and holes, was searched.", "structures_and_vibrations": "B3LYP-D4 in PySCF, in a C-PCM continuum of water with SMD's radii (but at least 2 Å for metals), then converged the lowest candidates, followed each saddle downhill to both its ends by relaxations in short steps, and gave the vibrations, by differences of its forces. Its basis is def2-SVP on H to F, and def2-TZVP on heavier atoms without the main groups' f functions, with diffuse functions on N, chalcogens and halogens. Every structure, vibration and energy here is from DFT or beyond. ", "energies": "Final energies are single points by PySCF, in the def2-TZVPD basis with density fitting, in SMD's continuum of water at 25 °C, with SMD18's radii for Br and I and at least 2 Å for each metal. Elements past Kr have def2's scalar-relativistic core potentials, and there is no other relativity, no spin–orbit coupling and no counterpoise correction. The second continuum is C-PCM, with 1.2 times the van der Waals radii (1.32 Å for H, and at least 2.4 Å for metals) and no surface tensions. The values in a vacuum are on the same structures. There most ions with two or more negative charges don't bind their last electrons, which only the basis holds in. CCSD(T) is a composite estimate of its basis limit in a vacuum, with ωB97M-V's solvation energy added: Hartree–Fock in quadruple zeta, MP2's correlation extrapolated from triple and quadruple zeta (both by PySCF), and Psi4's DLPNO-CCSD(T) less its local MP2 in triple zeta, with its normal cut-offs, but for a tight one on pairs and looser ones on triples. The bases are jun-cc-pV(n+d)Z for H, B to F and Al to Cl, cc-pwCVnZ for the d block, and aug-cc-pwCVnZ less its highest diffuse shell for the heavier p block, with core potentials from Cu on. The d block's outer cores and the heavier p block's d shells are correlated, and other cores are frozen. On 14 small reactions of ours, the local approximation was 0.014 eV (0.6% of their mean size) from canonical CCSD(T) on average, and at most 0.04 eV (3%), and bound every complex a little too weakly.", "charges_and_bond_orders": "Charges, Wiberg's bond orders (both in intrinsic atomic orbitals) and frontier levels are ωB97M-V's in SMD. Atoms are numbered by their lines in that point's own structure, and angles are in degrees.", "free_energies": "A free energy adds to each method's energy the zero-point and thermal terms of a rigid rotor and harmonic oscillator, with Grimme's free-rotor entropy for soft modes, at 1 mol/L. Each state is the lowest arrangement that was found for it, with no symmetry number or entropy of conformers, so values are for one bond. Changes of conformer and of hydrogen bonds, the moves of protons away from an intermediate's centre or within the reactants' and products' complexes, and a metal's uptake of water are all taken to be fast.", "barriers_and_rates": "The barrier is the largest rise in free energy along the path, from the separate reactants, their complex, or any intermediate that is reached before that rise's top. B3LYP-D4, with estimated thermal terms, judges which minima off the path are so reached. But where such a minimum seemed deep enough to raise the barrier, and its way in lay within about 30 kJ/mol of that top, ωB97M-V at 25 °C settles it for all methods. Every method's barrier is along the path that is lowest by ωB97M-V, which needn't be its own lowest. Rates are Eyring's, with no tunnelling or recrossing. The continuum is that of pure water at 25 °C at every temperature, which is a rough stand-in for a hot or concentrated bath, and its own entropy is counted in the energy. Bringing molecules together costs a gas's entropy here, so a barrier from the separate reactants probably grows too fast with temperature, by roughly 15 kJ/mol in 100 K, and these rates give no reliable activation energy."}, "known_errors": "These calculations missed their check against measurements, in every method. On 31 measured rates of molecules in water, ωB97M-V's barriers are 13 kJ/mol (17%) off on average, which is over a hundredfold in rate. It orders 49 of 53 clearly different pairs of molecules' rates rightly, but its differences are about as far off as the measured ones are large. Against 19 etch rates of Si, Ge and their compounds, each taken as one site's barrier, it's 27 kJ/mol (30%) off, and orders only 16 of 21 clear pairs rightly, so it doesn't predict selectivities. Its 22 activation energies are 30 kJ/mol (51%) too low on average. No molecule tested an oxidation, fluoride's attack on Si, or any bond of Si or Ge but Si–O, and nothing tested HfO₂, ZrO₂, a low-k film or any III–V compound but AlN. For Si–Si and Si–H bonds, ωB97M-V's barriers are 4 kJ/mol (5%) off on average against five etch rates of silicon, in baths with no oxidant. In our oxidations by peroxides, ωB97M-V is on average 14 kJ/mol (about 12% of the barrier) above CCSD(T) at 100 highest saddles whose O–O is over 1.7 Å, by up to 49, but on average level with it at 292 shorter ones. So a barrier with a long O–O is probably too high, and its choice between two mechanisms with unlike O–O lengths is unreliable. The products' complex is the lowest oxidised form that was found, which may lie further steps beyond the last saddle. In our own tests, three new searches in place of the one, with an earlier and less thorough way of following them up, moved 102 barriers by 4 kJ/mol (6%) on average, 13 of them by over 10, and by at most 26. Converging and vibrating the structures again in a triple-zeta basis on every atom moved 21 smaller cases' barriers by 1.2 kJ/mol (1.4%) on average, and by at most 4. The forces leave out the grid's response. Adding it, on a finer grid, moved 34 structures' free energies by 0.3 kJ/mol on average (0.4% of a typical barrier), and by at most 3.", "separate_reactants": {"about": "The zero of every level is the cluster alone at 1 mol/L, and the etchant together with its waters at 1 mol/L, each in the continuum.", "cluster": {"centre": "Si2", "centre's_charge": 1.17, "centre's_neighbours": [{"atoms": "Si2–Si5", "group": "SiH₃, which leaves", "length_ang": 2.356, "bond_order": 0.94, "charge": 0.35}, {"atoms": "Si2–F1", "group": "F", "length_ang": 1.63, "bond_order": 0.62, "charge": -0.58, "hydrogen_bonds_accepted": 0, "angle_from_the_leaving_atom": 108}, {"atoms": "Si2–F3", "group": "F", "length_ang": 1.63, "bond_order": 0.62, "charge": -0.58, "hydrogen_bonds_accepted": 0, "angle_from_the_leaving_atom": 108}, {"atoms": "Si2–Si4", "group": "SiH₃", "length_ang": 2.356, "bond_order": 0.94, "charge": 0.35, "angle_from_the_leaving_atom": 120}], "highest_filled_eV": -9.652, "lowest_empty_eV": 0.825}, "etchant_with_its_waters": {"molecules": "H₂O₂", "highest_filled_eV": -11.166}}, "mechanism": "oxidation in one step", "lowest_path_found": [{"point": "the reactants' complex", "molecules": "Si₃H₆F₂ + H₂O₂", "free_energy_at_25_C_kJ_per_mol": {"ωB97M-V": 23.7, "PBE0-D3(BJ)": 26.7, "r²SCAN-D4": 23.6, "LC-ωPBE-D3(BJ)": 27.4, "CCSD(T)": 26.3, "ωB97M-V in C-PCM": 24.5}, "energy_without_thermal_terms_by_ωB97M-V_kJ_per_mol": -20.0, "centre": "Si2", "centre's_charge": 1.15, "centre's_neighbours": [{"atoms": "Si2–Si5", "group": "SiH₃, which leaves", "length_ang": 2.357, "bond_order": 0.94, "charge": 0.36}, {"atoms": "Si2–F1", "group": "F", "length_ang": 1.635, "bond_order": 0.61, "charge": -0.59, "hydrogen_bonds_accepted": 0, "angle_from_the_leaving_atom": 106}, {"atoms": "Si2–F3", "group": "F", "length_ang": 1.639, "bond_order": 0.6, "charge": -0.58, "hydrogen_bonds_accepted": 1, "angle_from_the_leaving_atom": 109}, {"atoms": "Si2–Si4", "group": "SiH₃", "length_ang": 2.357, "bond_order": 0.94, "charge": 0.36, "angle_from_the_leaving_atom": 121}]}, {"point": "saddle 1", "what": "Between the two ends of its descents, Si2–O6 forms, Si5–O6 forms, Si2–Si5 breaks, O6–O7 breaks and H14 moves from O6 to O7.", "unstable_mode_per_cm": "501i", "that_mode_mostly_changes": ["O6–O7", "Si5–O6", "Si2–O6"], "free_energy_at_25_C_kJ_per_mol": {"ωB97M-V": 137.4, "PBE0-D3(BJ)": 112.4, "r²SCAN-D4": 64.9, "LC-ωPBE-D3(BJ)": 165.8, "CCSD(T)": 115.6, "ωB97M-V in C-PCM": 138.4}, "energy_without_thermal_terms_by_ωB97M-V_kJ_per_mol": 95.3, "centre": "Si2", "centre's_charge": 1.32, "centre's_neighbours": [{"atoms": "Si2–Si5", "group": "SiH₃, which leaves", "length_ang": 2.484, "bond_order": 0.66, "charge": 0.38}, {"atoms": "Si2–F1", "group": "F", "length_ang": 1.63, "bond_order": 0.6, "charge": -0.59, "hydrogen_bonds_accepted": 0, "angle_from_the_leaving_atom": 127}, {"atoms": "Si2–F3", "group": "F", "length_ang": 1.627, "bond_order": 0.6, "charge": -0.59, "hydrogen_bonds_accepted": 0, "angle_from_the_leaving_atom": 120}, {"atoms": "Si2–Si4", "group": "SiH₃", "length_ang": 2.392, "bond_order": 0.84, "charge": 0.3, "angle_from_the_leaving_atom": 92}, {"atoms": "Si2–O6", "group": "OH(O)", "length_ang": 1.854, "bond_order": 0.44, "charge": -0.45, "hydrogen_bonds_accepted": 0, "angle_from_the_leaving_atom": 73}], "other_changing_bonds": [{"atoms": "Si5–O6", "length_ang": 2.617, "bond_order": 0.15}, {"atoms": "O6–O7", "length_ang": 1.727, "bond_order": 0.68}]}, {"point": "the products' complex", "molecules": "Si₃H₆OF₂ + H₂O", "free_energy_at_25_C_kJ_per_mol": {"ωB97M-V": -536.7, "PBE0-D3(BJ)": -506.3, "r²SCAN-D4": -525.2, "LC-ωPBE-D3(BJ)": -522.0, "CCSD(T)": -544.0, "ωB97M-V in C-PCM": -541.3}, "energy_without_thermal_terms_by_ωB97M-V_kJ_per_mol": -584.7, "centre": "Si2", "centre's_charge": 1.63, "centre's_neighbours": [{"atoms": "Si2–Si5", "group": "SiH₃(O), which leaves", "length_ang": 3.147, "bond_order": 0, "charge": 1.04}, {"atoms": "Si2–F1", "group": "F", "length_ang": 1.622, "bond_order": 0.61, "charge": -0.59, "hydrogen_bonds_accepted": 0}, {"atoms": "Si2–F3", "group": "F", "length_ang": 1.615, "bond_order": 0.62, "charge": -0.58, "hydrogen_bonds_accepted": 0}, {"atoms": "Si2–Si4", "group": "SiH₃", "length_ang": 2.332, "bond_order": 0.92, "charge": 0.34}, {"atoms": "Si2–O7", "group": "O(Si)", "length_ang": 1.613, "bond_order": 0.77, "charge": -1.01, "hydrogen_bonds_accepted": 0}]}], "barrier": {"at_25_C_kJ_per_mol": {"ωB97M-V": 137.4, "PBE0-D3(BJ)": 112.4, "r²SCAN-D4": 64.9, "LC-ωPBE-D3(BJ)": 165.8, "CCSD(T)": 115.6, "ωB97M-V in C-PCM": 138.4}, "range_over_the_methods_kJ_per_mol": 100.9, "that_range_as_percent_of_ωB97M-V's_barrier": 73, "by_ωB97M-V_it_runs": "from the separate reactants to saddle 1", "its_parts_by_ωB97M-V_kJ_per_mol": {"energy_in_a_vacuum": 95.3, "the_continuum": 0.0, "zero_point_energy": 0.6, "thermal_enthalpy": 0.0, "minus_T_times_entropy": 41.6}, "the_same_rise_by_the_structures'_B3LYP-D4_kJ_per_mol": 111.9}, "rates": [{"celsius": 25, "barrier_by_ωB97M-V_kJ_per_mol": 137.4, "log10_of_the_rate_per_second_with_1_mol_per_L_of_etchant": {"ωB97M-V": -11.3, "PBE0-D3(BJ)": -6.9, "r²SCAN-D4": 1.4, "LC-ωPBE-D3(BJ)": -16.3, "CCSD(T)": -7.5, "ωB97M-V in C-PCM": -11.4}, "log10_of_the_dilute_rate_constant_from_the_separate_reactants_by_ωB97M-V_L_per_mol_s": -11.3}, {"celsius": 80, "barrier_by_ωB97M-V_kJ_per_mol": 145.0, "log10_of_the_rate_per_second_with_1_mol_per_L_of_etchant": {"ωB97M-V": -8.6, "PBE0-D3(BJ)": -4.9, "r²SCAN-D4": 2.1, "LC-ωPBE-D3(BJ)": -12.8, "CCSD(T)": -5.4, "ωB97M-V in C-PCM": -8.7}}], "net_reaction": {"about": "That bond's reaction with the neutral reagent, between separate molecules in the continuum with no explicit water, each at 1 mol/L but for water, which is pure. The path's own products may differ from these, as by taking up water. Against eight measured equilibria, ωB97M-V's net reactions are 28 kJ/mol (109%) too favourable for the four in which HF replaces a borate's OH, and 6 (47%) off on average for the rest.", "smiles": "F[Si](F)([SiH3])[SiH3] + OO >> F[Si](F)([SiH3])O[SiH3] + O", "free_energy_at_25_C_kJ_per_mol": {"ωB97M-V": -549.8, "PBE0-D3(BJ)": -523.6, "r²SCAN-D4": -539.0, "LC-ωPBE-D3(BJ)": -538.9, "CCSD(T)": -560.7, "ωB97M-V in C-PCM": -552.3}, "energy_without_thermal_terms_by_ωB97M-V_kJ_per_mol": -565.6}, "starts_in_the_search": 21330, "doubts": ["Some of these results are doubtful; see the notes after them."], "series": ["Si–SiH₃, with F or SiH₃ on the centre, in which what changes is the number of SiH₃ groups on the centre", "Si(SiH₃)–SiH₃, with H or F on the centre, in which what changes is the number of F groups on the centre", "Si(SiH₃)–SiH₃, with OH or F on the centre, in which what changes is the number of F groups on the centre", "MF₂ with two M′H₃ groups, one of which leaves, in which what changes is the elements M and M′", "Si(SiH₃)F₂–SiH₃ with each etchant"], "structures_ang": {"the separate cluster": ["F 0.910 0.989 1.767", "Si 0.670 0.075 0.439", "F 2.112 -0.649 0.212", "Si 0.292 1.518 -1.384", "Si -0.909 -1.588 0.980", "H 1.452 2.432 -1.536", "H -0.944 2.298 -1.127", "H 0.124 0.700 -2.611", "H -2.196 -0.929 1.316", "H -0.420 -2.374 2.141", "H -1.090 -2.474 -0.197"], "the reactants' complex": ["F -2.547 0.993 -0.119", "Si -1.057 0.333 0.019", "F -1.213 -0.523 1.408", "Si 0.477 2.095 0.335", "Si -0.849 -1.157 -1.794", "O 1.596 -0.759 0.800", "O 1.439 -1.229 2.149", "H 1.009 2.061 1.719", "H 1.580 1.953 -0.646", "H -0.216 3.389 0.103", "H 0.460 -1.855 -1.747", "H -1.954 -2.148 -1.737", "H -0.949 -0.369 -3.049", "H 1.756 -1.582 0.301", "H 0.467 -1.202 2.259"], "saddle 1": ["F -0.539 -1.572 1.323", "Si -0.477 -0.421 0.171", "F -1.981 -0.023 -0.306", "Si 0.147 -1.806 -1.677", "Si 1.400 1.146 -0.264", "O -0.584 0.936 1.430", "O -1.864 1.067 2.582", "H 1.377 -2.562 -1.325", "H -0.949 -2.763 -1.991", "H 0.423 -0.970 -2.874", "H 1.949 2.019 0.799", "H 2.456 0.242 -0.785", "H 0.803 1.947 -1.360", "H 0.118 0.915 2.114", "H -2.279 1.844 2.163"], "the products' complex": ["F 2.424 0.611 -1.630", "Si 1.302 0.342 -0.489", "F 2.224 0.036 0.801", "Si -0.007 2.260 -0.269", "Si -0.638 -2.127 -0.704", "O -0.498 -0.017 1.720", "O 0.564 -1.014 -0.956", "H 0.289 3.170 -1.405", "H 0.322 2.947 1.002", "H -1.438 1.883 -0.307", "H -0.362 -2.902 0.526", "H -1.949 -1.448 -0.608", "H -0.626 -3.030 -1.877", "H -1.461 -0.091 1.804", "H -0.146 -0.619 2.392"]}, "notes_on_the_results": {"doubts": ["For saddle 1: Its closed shell is unstable: letting the spins polarise lowers PBE0's energy by 0.01 eV in a small basis, but the energies are the closed shell's."]}, "run_times": ["search by a learned potential (OrbMol-v2) plus a model of solvation, 3 runs (11 to 15 atoms): 17 to 1,371 s each on 16 vCPUs (AMD EPYC, Intel Xeon).", "convergence of saddles, with the descents to their ends, by B3LYP-D4 in C-PCM water, in PySCF, 3 runs (15 atoms): 302 to 387 s each on 4 vCPUs (AMD EPYC).", "relaxation of the lowest candidates by B3LYP-D4 in C-PCM water, in PySCF, 6 runs (3 to 15 atoms): 17 to 376 s each on 4 vCPUs (AMD EPYC).", "search by a learned potential (OrbMol-v2) plus a model of solvation, 2 runs (15 atoms): 247 to 264 s each on 32 vCPUs (AMD EPYC).", "vibrations by B3LYP-D4 in C-PCM water, in PySCF, 3 runs (15 atoms): 126 to 175 s each on 16 vCPUs (AMD EPYC).", "def2-TZVPD single points in PySCF, in four functionals in SMD water, and in ωB97M-V also in C-PCM and a vacuum, 7 runs (3 to 15 atoms): 18 to 308 s each on 4 vCPUs (AMD EPYC, Intel Xeon).", "vibrations by B3LYP-D4 in C-PCM water, in PySCF, 4 runs (3 to 12 atoms): 7 to 282 s each on 4 vCPUs (AMD EPYC).", "search by a learned potential (OrbMol-v2) plus a model of solvation, 2 runs (3 to 4 atoms): 10 to 60 s each on 4 vCPUs (AMD EPYC)."]}